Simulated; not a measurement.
{"formula": "MnP4O12", "space_group": "P2_1", "property": "magnetic ordering temperature, exchange couplings and magnons", "method": {"name": "r²SCAN+U (U = 1.7 eV on Mn) fit to collinear orders' energies, with a classical Monte Carlo", "program": "The DFT code and UppASD 6.0.2", "known_error": "On oxides and fluorides with a U it was mostly too low, and came within a quarter of the measured ordering temperature for 7 of 9 in our first test but only 1 of 11 in a second, where it gave 0.1 to 2 times the measured one, and it was far too high for a ferromagnetic iodide."}, "notes": ["These values belong to the calculated collinear order, which may well not be the real one, and another order would have others.", "The couplings are from the energies of collinear orders, with the relaxed crystal held. 13 runs were made, in cells of up to 68 atoms. The k-meshes have 10 to 20 points.", "The Curie–Weiss temperature is much rougher than an ordering temperature, and can have the wrong sign where couplings compete.", "A coupling's neighbours are the number of such pairs that an atom of its first site has, on average.", "With the same couplings, quantum spins S would have mean-field and Curie–Weiss temperatures (S + 1)/S times as large as these classical ones.", "With a U the couplings and magnons may still be too strong. Classical spins order too low, which can hide that in the temperature.", "The remaining notes are on the crystal's structure and ground state.", "In our tests on oxides, the gap in r²SCAN with a U missed measured ones by 0.5 eV on average, and was about as often too wide as too narrow.", "r²SCAN+U can choose the wrong magnetic order, or give one to a crystal that really has none."], "caution": "The crystal's structure or ground state is in some doubt; see the notes after the results.", "structure": {"cell": {"a": 5.017, "b": 13.244, "c": 7.259, "beta": 101.6}, "sites": [["Mn", "2a", 0.0088, -0.0019, 0.0135], ["P", "2a", 0.2759, 0.5925, 0.3628], ["P", "2a", 0.3849, 0.9432, 0.4099], ["P", "2a", 0.4688, 0.3616, 0.9305], ["P", "2a", 0.4814, 0.1342, 0.9486], ["O", "2a", 0.1231, 0.5067, 0.2435], ["O", "2a", 0.1332, 0.9813, 0.2726], ["O", "2a", 0.1363, 0.6861, 0.3867], ["O", "2a", 0.1969, 0.3763, 0.9837], ["O", "2a", 0.2136, 0.1194, 0.0086], ["O", "2a", 0.2831, 0.5767, 0.9349], ["O", "2a", 0.3523, 0.8929, 0.5809], ["O", "2a", 0.3036, 0.9254, 0.9621], ["O", "2a", 0.4423, 0.7493, 0.0212], ["O", "2a", 0.4194, 0.5412, 0.5539], ["O", "2a", 0.4468, 0.3739, 0.7138], ["O", "2a", 0.4585, 0.1132, 0.7351]], "relaxed_in": "r²SCAN+U (U = 1.7 eV on Mn)", "starting_structure": "a calculated one from the Materials Project"}, "values": {"curie_temperature_K": 3.9, "mean_field_temperature_K": 6.2, "curie_weiss_temperature_K": 6.2, "model_keeps_the_order": true, "magnon_bandwidth_meV": 2.2, "spin_wave_stiffness_meV_Å2": 5.4, "exchange_stiffness_pJ_per_m": 0.03, "mean_spins_with_what_they_induce_μB": {"Mn": 3.0}, "chief_couplings": [{"pair": "Mn–Mn", "distance_Å": 5.02, "neighbours": 2, "J_meV": 0.52}, {"pair": "Mn–Mn", "distance_Å": 6.63, "neighbours": 2, "J_meV": -0.01}, {"pair": "Mn–Mn", "distance_Å": 7.26, "neighbours": 2, "J_meV": -0.02}, {"pair": "Mn–Mn", "distance_Å": 7.95, "neighbours": 2, "J_meV": 0.13}, {"pair": "Mn–Mn", "distance_Å": 8.28, "neighbours": 2, "J_meV": 0.18}]}, "ground_state": {"method": "r²SCAN+U", "program": "dft", "energy_above_hull_meV_per_atom": 41, "magnetic_order": "ferromagnetic", "kind_of_order_is_decided_in_this_method": false}, "notes_on_the_results": {"notes": ["They are fitted to E = −Σ J e·e over pairs of unit vectors, so a positive J favours parallel spins. There are 5 couplings, out to 8.3 Å, which take in those of longer bonds. The fit misses the energies by 0.00 meV per spin, where those energies span 1.6 meV per spin.", "All of one atom's couplings add up to: Mn +1.60 meV.", "In the model this order is stable against every small turn, so no spiral, canting or other order lies lower.", "The magnons are from linear spin-wave theory without anisotropy. Their stiffness is the geometric mean of three principal values that run from 3.0 to 10 meV Å².", "The remaining notes are on the crystal's structure and ground state.", "The crystal's relaxation moved far from the starting structure.", "Another structure of this formula, one from the Materials Project in space group Pbcn, lies 9 meV per atom below the crystal.", "The magnetic order is undecided, since the lowest states are too close to rank with confidence."]}, "run_times": {"this_property": ["r²SCAN+U single point, 13 runs (spin-polarised): from 18 s (68 atoms, 10 k-points) to 59 s (68 atoms, 12 k-points) on 16 vCPUs (Intel Xeon), summing to 7.1 min.", "UppASD, classical Heisenberg Monte Carlo temperature scan with the model's ground state and spin waves (2 spins and 10 couplings per cell, supercells of some thousands of spins): 15 s on 16 vCPUs (AMD EPYC).", "Together these used 2.0 vCPU-hours."]}}